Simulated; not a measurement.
{"material": "amorphous SiO₂/largely crystalline HfO₂ with an oxide layer of 75% Ti and 25% Pr", "family": "dipole layers between amorphous silica and largely crystalline hafnia", "design": {"dopant": "Ti", "codopant": "Pr", "share": 25}, "added_cations_1e14_per_cm2": {"Pr": 1.81, "Ti": 5.44}, "method": "Learned potentials made this structure. NEP89 quenched the two films, and PET-MAD relaxed them, and then, with every mass set to 25 u, melted the middle of the stack at 5000 K, held it at 3200 K for 4.5 ps, cooled it to 1400 K in 9 ps and then to 100 K, and relaxed it. r²SCAN in our DFT code at 500 eV (PAW, Γ point, dipole correction) then relaxed it for up to 12 steps, towards 0.12 eV/Å. Atoms tagged 0 stayed where the potentials put them, and those tagged 2 moved as one body. The undoped stacks' and crystalline oxides' values were calculated beforehand in our DFT code, with the same PAW files. A threshold shift is the vacuum step of a blank, which is the same stack with a layer of HfO₂, less this stack's. The learned potential is poor for open 4f shells, so it melted La in place of Pr, and only the DFT relaxation tells the two apart. There Pr is trivalent, with its 4f electrons held in the core, so their levels are left out of the gap.", "check_against_measurements": "This method missed its check: for six elements, differences between mean shifts were 0.32 V off, where 0.25 was allowed and predicting no change gives 0.44. That supports a large change's direction, and not its size. The other quantities are unchecked. No measured shift was compared for Pr. Measured with Ti alone, in other stacks: about +0.25 V for 1 nm of its oxide (Maeng et al., Applied Physics Letters 96, 082905, 2010).", "limits": "There is no silicon channel, gate metal or fixed charge, and the layer was put at the interface by hand. The potentials have no explicit long-range electrostatics. PET-MAD's energies favour large dipoles more than r²SCAN's do, so it probably exaggerates differences between layers. The slab's free faces can set its gap. The melt's height is fixed by an assumed volume for each oxide, which the added thickness mostly repeats.", "note": "This is one small glass. Its step scatters from glass to glass by 0.6 to 1.2 V, depending on the layer, so only the mean of many is a prediction. A state's shares are as our DFT code divides it among the atoms, and another division would give other shares.", "caution": "Some of these results are doubtful; see the notes after them.", "zero_of_the_shifts": "The blank only adds HfO₂ to HfO₂, which should shift nothing, yet its vacuum step lies 0.26 ± 0.05 V from that of the stack with no layer, for an unknown cause. So the zero of these shifts is unsure by about that much, and those from the blank were mostly more negative than the measured ones. This layer's mean shift is negative from the blank and positive from the stack with no layer, so the calculation doesn't show which way it moves a threshold.", "threshold_shift_of_all_cells_V": {"mean": -0.144, "standard_error": 0.068, "cells": 127, "mean_from_the_stack_with_no_layer": 0.122}, "r2SCAN": {"vacuum_step_hafnia_less_silica_eV": -2.219, "slab_gap_eV": 3.283, "highest_filled_state_shares": {"O": 0.97, "Si": 0.03, "Hf": 0.0, "Ti": 0.0, "Pr": 0.0}, "lowest_empty_state_shares": {"O": 0.21, "Si": 0.0, "Hf": 0.04, "Ti": 0.75, "Pr": 0.0}, "threshold_shift_V": 0.539, "largest_force_left_eV_per_angstrom": 0.064, "dopants": {"Pr": {"effective_coordination_number": 5.08, "oxygen_bond_angstrom": 2.392, "share_of_its_oxygens_on_Si": 0.4, "share_of_its_oxygens_on_Hf": 0.2}, "Ti": {"effective_coordination_number": 4.31, "oxygen_bond_angstrom": 1.864, "share_of_its_oxygens_on_Si": 0.46, "share_of_its_oxygens_on_Hf": 0.42}}, "Si_O_Si_bridges": 40, "oxygens_on_one_Si": 16, "O_O_bonds": 0}, "structure_from_the_learned_potentials": {"cell_angstrom": [10.5, 10.5, 29.0], "elements": "O O Si O O Si O Si Si O O O Si O O O O O O O O O O Si O O O O O Si Si O Si Si O O O O Si O O O O Si Si O Si Si Si O O Si Si O Si O O O Si O O O Si O Si O O Si O O O Si O O Hf O O O Hf O Hf O O O O O O Hf O O Hf O O O O O Hf O Hf O Hf O Hf O Hf Hf O Hf Hf Hf O Hf O O Hf O O Hf O Hf O Hf O O O O O O O O Hf Hf O Hf O O O O Hf O Hf O O O O O Ti O Ti O Pr O O Ti Ti Ti Ti O O O O O O Pr O O O", "tags": "10111001000001111011110001100110010111100010001010000010110100100001101012122121121112211211112112221122221222212121212211221221111211122221121211111111111111111111111", "positions_angstrom": [[6.855, 6.324, 10.89], [4.267, 9.809, 8.781], [10.23, 6.348, 14.21], [5.477, 6.322, 14.498], [9.102, 2.486, 14.178], [1.011, 0.326, 6.734], [6.202, 9.382, 6.861], [8.508, 1.356, 13.17], [4.406, 6.244, 7.203], [1.91, 1.123, 5.632], [3.037, 5.492, 7.593], [6.726, 3.792, 5.173], [10.164, 8.204, 6.621], [0.931, 6.109, 10.245], [2.36, 1.01, 13.152], [2.56, 0.342, 10.531], [6.17, 3.941, 9.973], [7.624, 4.59, 7.591], [2.176, 8.374, 9.831], [6.898, 1.349, 13.225], [4.578, 2.386, 13.905], [9.12, 5.112, 14.086], [8.337, 10.475, 7.851], [10.288, 6.881, 9.163], [7.386, 8.302, 8.9], [2.207, 3.991, 9.367], [7.423, 8.71, 11.596], [5.408, 3.419, 7.455], [9.9, 5.67, 8.157], [3.085, 0.041, 12.043], [5.332, 1.015, 13.42], [10.489, 1.35, 7.439], [3.357, 1.663, 6.159], [1.245, 4.431, 10.562], [8.288, 2.269, 6.52], [10.487, 3.478, 10.294], [9.212, 7.67, 14.25], [0.327, 9.187, 11.794], [7.66, 7.696, 10.397], [9.252, 4.658, 5.669], [2.946, 2.609, 7.44], [0.332, 9.541, 6.008], [4.653, 0.504, 12.032], [2.288, 4.052, 7.768], [7.985, 3.82, 6.201], [8.599, 2.178, 9.155], [6.816, 4.726, 11.268], [4.647, 9.438, 7.24], [2.704, 9.814, 9.284], [0.233, 6.815, 5.986], [1.908, 10.267, 7.958], [6.268, 4.406, 8.444], [8.918, 1.454, 7.758], [4.84, 5.424, 5.837], [8.791, 3.815, 15.04], [10.433, 8.205, 8.235], [1.856, 4.004, 11.99], [0.718, 6.888, 12.968], [7.622, 9.087, 7.515], [9.21, 7.199, 10.3], [4.16, 0.255, 6.387], [5.475, 5.844, 8.411], [9.071, 2.817, 10.578], [4.175, 7.852, 6.993], [10.364, 5.351, 6.624], [8.543, 8.26, 6.462], [1.026, 4.237, 6.767], [6.838, 2.391, 16.758], [1.813, 2.778, 14.874], [4.233, 2.712, 5.243], [9.06, 1.624, 11.676], [5.255, 3.833, 5.858], [3.312, 0.39, 16.631], [6.765, 0.919, 23.767], [7.13, 2.585, 19.756], [6.768, 4.419, 23.776], [1.514, 0.917, 23.767], [8.226, 0.918, 19.94], [2.809, 9.66, 23.398], [5.944, 1.081, 16.472], [7.079, 6.155, 19.693], [9.535, 2.667, 22.008], [5.646, 1.039, 20.012], [3.195, 6.192, 18.033], [0.479, 6.271, 18.229], [9.206, 7.919, 23.819], [6.813, 6.166, 21.815], [4.416, 4.535, 18.341], [0.471, 4.521, 20.156], [6.81, 9.669, 21.81], [1.846, 6.188, 19.695], [4.542, 4.545, 16.266], [5.68, 6.27, 18.246], [8.183, 7.95, 20.057], [6.814, 2.676, 21.813], [9.008, 10.4, 13.676], [9.778, 4.608, 18.312], [1.562, 6.163, 21.815], [2.812, 2.663, 23.401], [6.766, 7.92, 23.768], [4.374, 1.157, 18.186], [3.236, 2.809, 18.145], [8.061, 9.666, 23.393], [4.282, 9.662, 22.008], [0.148, 0.917, 22.293], [8.062, 2.665, 23.397], [5.402, 9.652, 18.246], [8.062, 6.166, 23.4], [2.81, 6.161, 23.402], [0.147, 7.916, 22.294], [3.955, 7.913, 23.825], [1.751, 0.781, 15.411], [3.96, 4.411, 23.827], [5.877, 2.944, 18.024], [5.396, 7.913, 22.297], [5.671, 7.925, 20.116], [4.284, 6.164, 22.014], [9.787, 0.81, 18.254], [1.513, 7.913, 23.77], [0.15, 4.416, 22.298], [5.697, 4.42, 20.123], [1.725, 9.67, 19.765], [9.206, 0.914, 23.818], [9.533, 9.667, 22.002], [3.013, 8.084, 19.58], [3.954, 0.908, 23.82], [1.564, 2.673, 21.814], [4.189, 8.202, 16.637], [0.441, 7.89, 20.219], [0.447, 0.864, 20.124], [9.6, 7.936, 18.62], [5.401, 4.416, 22.301], [8.288, 4.065, 11.232], [1.784, 2.725, 19.678], [8.133, 2.083, 17.674], [4.286, 2.666, 22.014], [1.56, 9.664, 21.811], [9.209, 4.414, 23.821], [5.395, 0.914, 22.295], [2.938, 0.761, 19.56], [7.023, 9.7, 19.662], [1.517, 4.416, 23.775], [6.8, 8.765, 15.889], [9.534, 6.166, 22.011], [5.197, 10.139, 14.33], [8.451, 9.612, 18.158], [4.519, 7.762, 18.445], [6.152, 4.458, 12.694], [5.267, 4.557, 14.421], [7.136, 3.475, 15.526], [6.797, 8.066, 13.667], [0.248, 2.738, 18.424], [0.494, 9.503, 18.227], [1.555, 7.94, 11.553], [5.385, 9.644, 16.166], [10.268, 9.099, 13.561], [2.728, 3.064, 13.418], [8.235, 4.285, 19.633], [2.958, 4.486, 19.892], [2.92, 8.92, 12.354], [1.1, 9.502, 14.632], [8.467, 6.293, 18.154], [3.512, 4.718, 13.874], [2.978, 6.359, 15.589], [0.733, 6.165, 15.424], [0.159, 0.932, 16.473], [9.504, 4.069, 16.427]]}, "structure_after_r2SCAN": {"cell_angstrom": [10.5, 10.5, 29.0], "elements": "O O Si O O Si O Si Si O O O Si O O O O O O O O O O Si O O O O O Si Si O Si Si O O O O Si O O O O Si Si O Si Si Si O O Si Si O Si O O O Si O O O Si O Si O O Si O O O Si O O Hf O O O Hf O Hf O O O O O O Hf O O Hf O O O O O Hf O Hf O Hf O Hf O Hf Hf O Hf Hf Hf O Hf O O Hf O O Hf O Hf O Hf O O O O O O O O Hf Hf O Hf O O O O Hf O Hf O O O O O Ti O Ti O Pr O O Ti Ti Ti Ti O O O O O O Pr O O O", "tags": "10111001000001111011110001100110010111100010001010000010110100100001101012122121121112211211112112221122221222212121212211221221111211122221121211111111111111111111111", "positions_angstrom": [[6.911, 6.427, 10.777], [4.267, 9.809, 8.781], [10.43, 6.744, 14.055], [5.522, 6.896, 14.198], [9.092, 2.954, 14.097], [1.011, 0.326, 6.734], [6.202, 9.382, 6.861], [8.518, 1.797, 13.113], [4.406, 6.244, 7.203], [1.91, 1.123, 5.632], [3.037, 5.492, 7.593], [6.726, 3.792, 5.173], [10.164, 8.204, 6.621], [0.974, 6.158, 10.104], [2.375, 1.442, 13.078], [2.556, 0.55, 10.459], [6.192, 3.987, 9.99], [7.624, 4.59, 7.591], [2.21, 8.523, 9.919], [6.928, 1.92, 12.937], [4.61, 2.843, 13.801], [9.284, 5.564, 13.821], [8.337, 10.475, 7.851], [10.288, 6.881, 9.163], [7.386, 8.302, 8.9], [2.309, 3.992, 9.375], [7.506, 8.87, 11.532], [5.408, 3.419, 7.455], [9.9, 5.67, 8.157], [3.107, 0.461, 11.986], [5.393, 1.532, 13.232], [10.489, 1.35, 7.439], [3.357, 1.663, 6.159], [1.269, 4.556, 10.447], [8.288, 2.269, 6.52], [10.534, 3.588, 10.116], [9.421, 8.089, 14.103], [0.342, 9.548, 11.895], [7.73, 7.789, 10.392], [9.252, 4.658, 5.669], [2.946, 2.609, 7.44], [0.332, 9.541, 6.008], [4.642, 1.001, 11.893], [2.288, 4.052, 7.768], [7.985, 3.82, 6.201], [8.599, 2.178, 9.155], [6.896, 4.864, 11.19], [4.647, 9.438, 7.24], [2.726, 9.932, 9.287], [0.233, 6.815, 5.986], [1.908, 10.267, 7.958], [6.268, 4.406, 8.444], [8.918, 1.454, 7.758], [4.84, 5.424, 5.837], [8.831, 4.367, 14.834], [10.433, 8.205, 8.235], [1.799, 4.247, 11.931], [0.987, 7.077, 12.834], [7.622, 9.087, 7.515], [9.279, 7.283, 10.341], [4.16, 0.255, 6.387], [5.475, 5.844, 8.411], [9.147, 2.931, 10.491], [4.175, 7.852, 6.993], [10.364, 5.351, 6.624], [8.543, 8.26, 6.462], [1.026, 4.237, 6.767], [6.885, 3.092, 16.551], [1.887, 3.319, 14.768], [4.233, 2.712, 5.243], [9.259, 1.835, 11.686], [5.255, 3.833, 5.858], [3.344, 1.06, 16.529], [6.9, 1.743, 23.517], [7.254, 3.377, 19.507], [6.904, 5.243, 23.527], [1.649, 1.741, 23.517], [8.35, 1.726, 19.753], [2.945, 10.484, 23.148], [5.989, 1.795, 16.25], [7.199, 6.954, 19.431], [9.671, 3.491, 21.758], [5.773, 1.831, 19.767], [3.305, 6.968, 17.792], [0.59, 7.106, 17.988], [9.342, 8.743, 23.569], [6.949, 6.99, 21.565], [4.516, 5.308, 18.136], [0.58, 5.342, 19.893], [6.945, 10.493, 21.56], [1.956, 7.002, 19.442], [4.598, 5.253, 16.067], [5.794, 7.041, 17.991], [8.303, 8.75, 19.824], [6.95, 3.5, 21.563], [8.84, 10.842, 13.768], [9.9, 5.428, 18.032], [1.697, 6.987, 21.565], [2.947, 3.487, 23.151], [6.901, 8.744, 23.518], [4.45, 1.919, 17.979], [3.336, 3.584, 17.937], [8.197, 10.49, 23.143], [4.417, 10.486, 21.758], [0.283, 1.741, 22.043], [8.198, 3.489, 23.147], [5.486, 10.402, 18.049], [8.198, 6.99, 23.15], [2.946, 6.985, 23.152], [0.282, 8.74, 22.044], [4.091, 8.737, 23.575], [1.811, 1.349, 15.281], [4.095, 5.236, 23.577], [5.959, 3.706, 17.792], [5.532, 8.738, 22.047], [5.794, 8.699, 19.871], [4.42, 6.988, 21.764], [9.888, 1.608, 18.032], [1.649, 8.737, 23.52], [0.286, 5.24, 22.048], [5.828, 5.224, 19.88], [1.85, 10.481, 19.522], [9.342, 1.738, 23.568], [9.669, 10.491, 21.752], [3.12, 8.886, 19.326], [4.09, 1.732, 23.57], [1.7, 3.497, 21.564], [4.332, 8.902, 16.378], [0.564, 8.715, 19.979], [0.57, 1.682, 19.881], [9.713, 8.754, 18.39], [5.536, 5.24, 22.051], [8.355, 4.175, 11.156], [1.885, 3.531, 19.434], [8.176, 2.769, 17.454], [4.422, 3.49, 21.764], [1.696, 10.488, 21.561], [9.345, 5.238, 23.571], [5.531, 1.738, 22.045], [3.061, 1.57, 19.392], [7.145, 10.502, 19.433], [1.653, 5.24, 23.526], [6.988, 9.418, 15.866], [9.67, 6.99, 21.761], [5.402, 10.656, 14.146], [8.559, 10.428, 17.951], [4.624, 8.524, 18.205], [6.259, 4.737, 12.647], [5.314, 5.112, 14.228], [7.163, 4.14, 15.297], [6.966, 8.586, 13.669], [0.354, 3.544, 18.171], [0.613, 10.313, 17.996], [1.649, 8.355, 11.65], [5.569, 10.321, 16.016], [10.25, 9.687, 13.609], [2.804, 3.546, 13.315], [8.355, 5.077, 19.335], [3.067, 5.293, 19.667], [2.994, 9.367, 12.438], [1.12, 10.007, 14.66], [8.581, 7.115, 17.901], [3.577, 5.241, 13.66], [3.139, 7.019, 15.34], [0.878, 6.6, 15.317], [0.177, 1.661, 16.233], [9.461, 4.75, 16.232]]}, "notes_on_the_results": {"known_limit": "Where our DFT code holds a lanthanide's 4f shell in the core, it uses pslibrary's PAW files with an added f projector. That projector was set by agreement with VASP, so a repeat in VASP isn't wholly independent. "}, "run_times": ["melt and quench of 2 cells with the learned potential PET-MAD, 64 runs (167 atoms): 2,218 to 6,392 s each on 4 vCPUs (AMD EPYC, Intel Xeon).", "r²SCAN relaxation in our DFT code, 128 runs (167 atoms): 130 to 1,013 s each on 16 vCPUs (AMD EPYC, Intel Xeon).", "HSE06 single point in our DFT code, 4 runs (167 atoms): 500 to 757 s each on 16 vCPUs (AMD EPYC)."]}